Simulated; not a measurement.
{"layers_of": "P", "formula": "P", "series": "Only the coverage changes.", "face": "hexagonal MoSi₂(10-11)", "about": "Part of a network of reactions for the thermal atomic layer deposition of MoSi2 on itself. The slab was cut from the crystal at rev-vdW-DF2's lattice (a = 4.612, c = 6.600 Å), and is 6.8 Å thick, with its lowest 45% of atoms held and Si outermost. In rev-vdW-DF2 it had the lowest surface energy, by only 0.7%, of 24 endings of 6 low-index faces that aren't polar, each in its smallest cell, at chemical potentials midway between those of the film's equilibria with its two neighbouring solids. In rev-vdW-DF2's tests of this slab with Cl, CO and an adatom, a finer k-mesh than the energies' moved an energy of adsorption by up to 0.02 eV (1.5%), a wider cell (where the site was the same) by 0.02 eV (1.3%), and more held layers by 0.03 eV (2.0%), where the percentages are of those energies' mean size. The solid MoSi2 of a cycle's reactions is the usual form, against which this one's static energy is +0.028 eV an atom in rev-vdW-DF2. The film is taken to be this form of the crystal, though it may grow in another, or be amorphous.", "method": "Plane-wave PAW DFT in our DFT code. rev-vdW-DF2 made the structures and vibrations, from starts that learned potentials proposed, and r²SCAN+rVV10, optB88-vdW and RPBE are single points on those structures. optB88-vdW is close kin to rev-vdW-DF2, so their agreement shows little. RPBE has no dispersion, so it binds large fragments too weakly, to the slab and to each other. A star marks what is adsorbed. Energies are electronic, with no zero-point energy unless they say so. PET-MAD ran with D3 dispersion. The slab is Mo18Si42, with its lowest 27 atoms held, in a cell of 1.07 nm² by 22.5 Å, with a dipole correction. Its k-mesh is 2×2 shifted for structures and 3×3 for energies, which are extrapolated from a Gaussian smearing of 0.2 eV. Each energy had a search for lower electronic states. rev-vdW-DF2's also tested for a magnet, and the other methods have spin only where it found one. Each layer is the lowest that was found with every copy whole and touching the slab, and with no atom of the slab over about 1.8 Å from its site. It has to repeat with the cell, so an order that doesn't fit is missed. Copies may not come within bonding distance, of about 1.25 single bonds, except by metal, Si or B atoms, or as bare P. Nothing here tests a layer against breaking up, or against a compound of the film.", "known_errors": ["Against 9 binding energies of H, O and small molecules on Ru, Rh and Ir, derived from measurements, the mean absolute error was 0.33 eV (29% of the mean size) in rev-vdW-DF2, 0.49 (43%) in r²SCAN+rVV10, 0.33 (29%) in optB88-vdW and 0.29 (25%) in RPBE. In rev-vdW-DF2, all of them were too strong. RPBE's error is mostly that of NH₃ and two alkanes, which it binds too weakly or not at all. In rev-vdW-DF2, 7 differences between them of over 0.2 eV (0.61 on average) were 25% off, and 100% had the right sign. So rev-vdW-DF2 missed our pass mark (0.2 eV and 25%, with differences under 50% off and 85% right in sign). Trends between faces are barely tested. No measured case had a halogen, a precursor or a large ligand, or was on Mo or a compound.", "Against the 7 densest layers seen in vacuum on Ru and Rh, the mean absolute error was 0.10 of a layer (17% of the mean size) in rev-vdW-DF2, 0.14 (23%) in r²SCAN+rVV10, 0.10 (17%) in optB88-vdW and 0.08 (14%) in RPBE. Ours end where one more molecule binds by under 30 kT, partly at assumed temperatures, and Cl's and Br's were 56% and 31% too dense in rev-vdW-DF2, though slow sticking may limit the measured ones. Against 2 measured falls of binding with coverage on Ru, the mean absolute error was 0.18 eV (41% of the mean size) in rev-vdW-DF2, 0.15 (34%) in r²SCAN+rVV10, 0.18 (40%) in optB88-vdW and 0.07 (16%) in RPBE. So rev-vdW-DF2 met our pass mark (20% in the layers, and 0.2 eV and 50% in the falls). No measured case was of a large ligand, or on Mo or a compound.", "For 42 random fragments and faces, a search twice as long from another seed differed by 0.010 eV a copy on average over 216 counts (4% of their mean change with coverage), and 0.24 at worst, where no atom of the slab had moved by over 0.8 Å. Where one had, it was 0.037 eV a copy on average over 69 counts (11% of their mean change with coverage), and 0.23 at worst.", "In 54 random cases with no spin in the narrower cells, VASP's r²SCAN+rVV10 gave the changes in a copy's mean energy with coverage within 0.011 eV of this program's on average (2.4% of their mean size), and 0.05 eV at worst."], "search": "At each count the learned potential PET-MAD began 64 to 112 relaxations, of ordered and random arrangements and of changes to the lowest. Another learned potential also ranked the lowest, with short anneals. DFT relaxed up to 4 of each count, and a lower one may exist.", "reaction": "PH3(g) → P* + 1.5 H2(g)", "how_to_read": "A further copy's energy is the mean for those added since the row before. Structures have z from the clean slab's highest atom. Only the last listed copy vibrates, with everything else still, and it needn't be a typical one.", "clean_face_in_rev-vdW-DF2": {"sides_Å": [[10.36, 0.0], [-1.12, 10.3]], "repeats_of_its_smallest_cell": 3, "work_function_eV": 5.07, "highest_atoms_Å": "Si 7.35 4.27 -2.24; Si 4.27 0.84 -2.24; Si 0.07 7.71 -2.24; Mo 5.42 5.99 -2.35; Mo 2.34 2.56 -2.35; Mo 8.50 9.43 -2.35; Mo 9.78 3.63 -1.65; Mo 6.70 0.19 -1.65; Mo 2.50 7.06 -1.65; Mo 5.26 3.06 -1.21; Mo 1.06 9.92 -1.21; Mo 8.34 6.49 -1.21; Si 0.32 1.28 -1.00; Si 6.47 8.15 -1.00; Si 3.40 4.71 -1.00; Si 7.66 2.41 -0.60; Si 3.46 9.27 -0.60; Si 0.38 5.84 -0.60; Si 1.50 3.45 0.00; Si 8.78 0.02 0.00; Si 4.57 6.89 0.00; Si 6.31 5.17 0.00; Si 3.23 1.74 0.00; Si 9.38 8.61 0.00"}, "layers": [{"copies": 1, "per_nm²": 0.9, "each_further_copy_eV": {"rev-vdW-DF2": -1.3, "r²SCAN+rVV10": -1.35, "optB88-vdW": -1.18, "RPBE": -0.94, "range": "0.41 eV, 34% of their mean size (0.17 eV without RPBE)", "signs": "agree"}, "in_rev-vdW-DF2": {"copies_by_their_bonds": {"P to 1 Mo and 4 Si": 1}, "bonds_to_the_slab_Å": {"P–Mo": "2.72", "P–Si": "2.32 to 2.66"}, "mean_bader_charge_e": -0.86, "work_function_eV": 5.06, "largest_move_of_a_slab_atom_Å": 0.14, "the_last_copy's_wavenumbers_cm-1": "157 222 296", "structure_Å": "P 2.27 5.73 0.64"}}, {"copies": 4, "per_nm²": 3.7, "each_further_copy_eV": {"rev-vdW-DF2": -1.06, "r²SCAN+rVV10": -1.12, "optB88-vdW": -0.97, "RPBE": -0.71, "range": "0.41 eV, 42% of their mean size (0.15 eV without RPBE)", "signs": "agree"}, "mean_of_all_copies_eV": {"rev-vdW-DF2": -1.12, "r²SCAN+rVV10": -1.18, "optB88-vdW": -1.02, "RPBE": -0.76}, "in_rev-vdW-DF2": {"copies_by_their_bonds": {"P to 1 Mo and 4 Si": 3, "P to 1 Mo and 2 Si": 1}, "bonds_to_the_slab_Å": {"P–Mo": "2.55 to 2.76", "P–Si": "2.26 to 2.70"}, "to_the_nearest_other_copy_Å": "3.67 to 4.56", "mean_bader_charge_e": -0.83, "work_function_eV": 5.01, "largest_move_of_a_slab_atom_Å": 0.33, "the_last_copy_is_bonded": "P to 1 Mo and 2 Si", "the_last_copy's_wavenumbers_cm-1": "202 264 327", "structure_Å": "P 9.55 2.22 0.68; P 2.24 5.66 0.68; P 5.52 9.11 0.67; P 2.04 10.20 1.09"}}, {"copies": 6, "per_nm²": 5.6, "each_further_copy_eV": {"rev-vdW-DF2": -0.7, "r²SCAN+rVV10": -0.66, "optB88-vdW": -0.65, "RPBE": -0.31, "range": "0.39 eV, 67% of their mean size (0.05 eV without RPBE)", "signs": "agree"}, "mean_of_all_copies_eV": {"rev-vdW-DF2": -0.98, "r²SCAN+rVV10": -1.0, "optB88-vdW": -0.9, "RPBE": -0.61}, "in_rev-vdW-DF2": {"copies_by_their_bonds": {"P to 1 Mo and 4 Si": 3, "P to 1 Mo and 2 Si": 3}, "bonds_to_the_slab_Å": {"P–Mo": "2.59 to 2.72", "P–Si": "2.24 to 2.55"}, "to_the_nearest_other_copy_Å": "3.71", "mean_bader_charge_e": -0.86, "work_function_eV": 5.12, "largest_move_of_a_slab_atom_Å": 0.26, "the_last_copy_is_bonded": "P to 1 Mo and 2 Si", "the_last_copy's_wavenumbers_cm-1": "197 267 334", "structure_Å": "P 9.73 2.22 0.68; P 2.45 5.65 0.68; P 5.53 9.08 0.68; P 2.02 10.20 1.11; P 9.31 6.77 1.11; P 6.23 3.34 1.11"}}, {"copies": 8, "per_nm²": 7.5, "mean_of_all_copies_eV": {"rev-vdW-DF2": -0.84, "r²SCAN+rVV10": -0.83, "optB88-vdW": -0.77, "RPBE": -0.45}, "in_rev-vdW-DF2": {"copies_by_their_bonds": {"P to 1 Mo and 1 Si": 2, "P to 1 Mo and 2 Si": 2, "P to 2 Mo and 2 Si": 1, "P to 2 Si": 1, "P to 1 Mo and 3 Si": 1, "P to 1 Mo and 4 Si": 1}, "bonds_to_the_slab_Å": {"P–Mo": "2.50 to 2.83", "P–Si": "2.21 to 2.86"}, "to_the_nearest_other_copy_Å": "2.19 to 3.98", "contacts_of_bonding_length_between_copies": {"P–P": 3}, "mean_bader_charge_e": -0.69, "work_function_eV": 4.99, "largest_move_of_a_slab_atom_Å": 1.35, "the_last_copy_is_bonded": "P to 1 Mo and 2 Si", "the_last_copy's_wavenumbers_cm-1": "196 269 363", "structure_Å": "P 2.44 8.58 0.39; P 5.25 6.24 1.83; P 0.57 9.43 1.34; P 2.11 5.50 0.75; P 9.49 2.25 0.68; P 8.19 5.17 1.05; P 7.35 7.16 1.43; P 4.68 2.00 1.22"}}, {"copies": 10, "per_nm²": 9.4, "mean_of_all_copies_eV": {"rev-vdW-DF2": -0.72, "r²SCAN+rVV10": -0.72, "optB88-vdW": -0.65, "RPBE": -0.34}, "in_rev-vdW-DF2": {"copies_by_their_bonds": {"P to 1 Mo and 2 Si": 3, "P to 3 Si": 2, "P to 2 Mo and 3 Si": 1, "P to 1 Si": 1, "P to 1 Mo and 4 Si": 1, "P to 1 Mo and 1 Si": 1, "P to 2 Si": 1}, "bonds_to_the_slab_Å": {"P–Mo": "2.51 to 2.83", "P–Si": "2.22 to 2.86"}, "to_the_nearest_other_copy_Å": "2.20 to 3.60", "contacts_of_bonding_length_between_copies": {"P–P": 6}, "mean_bader_charge_e": -0.67, "work_function_eV": 4.98, "largest_move_of_a_slab_atom_Å": 1.14, "the_last_copy_is_bonded": "P to 1 Mo and 2 Si", "the_last_copy's_wavenumbers_cm-1": "135 298 327", "structure_Å": "P 4.02 5.44 1.52; P 1.80 8.04 0.43; P 0.09 3.24 2.10; P 8.84 3.69 0.65; P 4.68 1.92 1.11; P 5.30 9.02 0.69; P 0.63 1.23 1.37; P 7.74 5.52 1.17; P 8.54 9.82 1.88; P 10.08 6.80 1.16"}}, {"copies": 12, "per_nm²": 11.2, "mean_of_all_copies_eV": {"rev-vdW-DF2": -0.63, "r²SCAN+rVV10": -0.62, "optB88-vdW": -0.56, "RPBE": -0.23}, "in_rev-vdW-DF2": {"copies_by_their_bonds": {"P to 2 Si": 2, "P to 1 Si": 2, "P to 1 Mo and 2 Si": 2, "P to 1 Mo and 1 Si": 2, "P to 1 Mo and 4 Si": 2, "P to 2 Mo and 2 Si": 1, "P to 1 Mo and 3 Si": 1}, "bonds_to_the_slab_Å": {"P–Mo": "2.46 to 2.99", "P–Si": "2.21 to 2.82"}, "to_the_nearest_other_copy_Å": "2.19 to 3.78", "contacts_of_bonding_length_between_copies": {"P–P": 8}, "mean_bader_charge_e": -0.59, "work_function_eV": 4.83, "largest_move_of_a_slab_atom_Å": 1.36, "the_last_copy_is_bonded": "P to 1 Mo and 3 Si", "the_last_copy's_wavenumbers_cm-1": "166 251 283", "structure_Å": "P 7.48 9.25 1.81; P 0.05 3.71 2.26; P 8.79 3.82 0.74; P 0.36 9.00 1.26; P 5.58 9.05 0.61; P 4.76 2.04 1.22; P 7.71 5.69 1.11; P 0.59 5.86 1.82; P 2.40 8.59 0.41; P 2.49 5.46 0.65; P 4.34 5.74 1.85; P 1.07 0.88 1.32"}}, {"copies": 14, "per_nm²": 13.1, "mean_of_all_copies_eV": {"rev-vdW-DF2": -0.54, "r²SCAN+rVV10": -0.49, "optB88-vdW": -0.47, "RPBE": -0.12}, "in_rev-vdW-DF2": {"copies_by_their_bonds": {"P to 1 Si": 5, "P to 2 Si": 3, "P to 1 Mo and 2 Si": 2, "P to 1 Mo and 1 Si": 2, "P to 1 Mo and 3 Si": 1, "P to 2 Mo and 4 Si": 1}, "bonds_to_the_slab_Å": {"P–Mo": "2.52 to 2.84", "P–Si": "2.21 to 2.86"}, "to_the_nearest_other_copy_Å": "2.18 to 2.93", "contacts_of_bonding_length_between_copies": {"P–P": 11}, "mean_bader_charge_e": -0.53, "work_function_eV": 4.84, "largest_move_of_a_slab_atom_Å": 1.27, "the_last_copy_is_bonded": "P to 2 Si", "the_last_copy's_wavenumbers_cm-1": "236 278 334", "structure_Å": "P 6.38 5.72 2.11; P 7.20 7.36 0.92; P -0.12 1.57 1.17; P 1.57 3.98 2.20; P 1.74 6.82 0.80; P 4.82 2.12 1.09; P 0.88 8.82 1.12; P 8.05 9.11 1.90; P 4.19 6.39 2.11; P 4.43 10.21 1.04; P 1.70 1.64 2.41; P 8.81 4.65 0.46; P 3.59 4.39 1.38; P 8.19 2.10 1.77"}}, {"copies": 16, "per_nm²": 15.0, "mean_of_all_copies_eV": {"rev-vdW-DF2": -0.42, "r²SCAN+rVV10": -0.37, "optB88-vdW": -0.35, "RPBE": -0.01}, "in_rev-vdW-DF2": {"copies_by_their_bonds": {"P to 1 Si": 6, "P to 1 Mo and 1 Si": 3, "P to 2 Si": 3, "P to 1 Mo and 2 Si": 3, "P to 2 Mo and 2 Si": 1}, "bonds_to_the_slab_Å": {"P–Mo": "2.41 to 2.83", "P–Si": "2.22 to 2.73"}, "to_the_nearest_other_copy_Å": "2.18 to 2.25", "contacts_of_bonding_length_between_copies": {"P–P": 16}, "mean_bader_charge_e": -0.38, "work_function_eV": 4.78, "largest_move_of_a_slab_atom_Å": 1.42, "the_last_copy_is_bonded": "P to 1 Si", "the_last_copy's_wavenumbers_cm-1": "187 290 314", "structure_Å": "P 6.32 5.18 2.25; P 7.41 6.96 1.38; P -0.24 1.24 1.38; P 1.34 3.78 2.20; P 1.95 6.81 0.77; P 4.81 0.82 2.30; P 3.35 4.36 1.45; P 0.93 8.67 1.28; P 8.16 9.50 1.85; P 4.35 6.23 2.15; P 4.86 9.78 0.93; P 1.49 1.57 2.71; P 8.69 4.16 0.54; P 9.39 6.05 1.44; P 4.44 2.51 0.89; P 8.28 2.38 1.83"}}, {"copies": 17, "per_nm²": 15.9, "mean_of_all_copies_eV": {"rev-vdW-DF2": -0.33, "r²SCAN+rVV10": -0.26, "optB88-vdW": -0.24, "RPBE": 0.09}, "in_rev-vdW-DF2": {"copies_by_their_bonds": {"P to 1 Si": 8, "P to 1 Mo and 1 Si": 4, "P to 1 Mo and 3 Si": 2, "P to 4 Si": 1, "P to 2 Mo and 2 Si": 1, "P to 1 Mo and 2 Si": 1}, "bonds_to_the_slab_Å": {"P–Mo": "2.43 to 2.87", "P–Si": "2.22 to 2.83"}, "to_the_nearest_other_copy_Å": "2.13 to 2.27", "contacts_of_bonding_length_between_copies": {"P–P": 21}, "mean_bader_charge_e": -0.33, "work_function_eV": 4.65, "largest_move_of_a_slab_atom_Å": 0.98, "the_last_copy_is_bonded": "P to 1 Mo and 1 Si", "the_last_copy's_wavenumbers_cm-1": "203 266 315", "structure_Å": "P 10.26 1.65 1.51; P 4.81 10.01 0.84; P 7.53 7.33 1.19; P 4.68 1.52 0.66; P 1.50 9.21 1.27; P 6.41 5.73 2.21; P 4.27 6.54 2.14; P 8.63 4.24 0.46; P 1.57 4.01 2.29; P 1.78 1.79 2.70; P 1.96 7.03 0.83; P 3.53 4.58 1.43; P 8.11 10.09 2.10; P 8.24 2.55 1.87; P 9.82 8.61 2.16; P 5.35 3.26 1.67; P 9.37 6.04 1.41"}}, {"copies": 18, "per_nm²": 16.9, "mean_of_all_copies_eV": {"rev-vdW-DF2": -0.32, "r²SCAN+rVV10": -0.26, "optB88-vdW": -0.21, "RPBE": 0.11}, "in_rev-vdW-DF2": {"copies_by_their_bonds": {"P to 1 Si": 9, "P to 4 Si": 3, "P to 1 Mo and 1 Si": 3, "P to 2 Mo and 3 Si": 3}, "bonds_to_the_slab_Å": {"P–Mo": "2.41 to 2.65", "P–Si": "2.25 to 2.82"}, "to_the_nearest_other_copy_Å": "2.21 to 2.26", "contacts_of_bonding_length_between_copies": {"P–P": 18}, "mean_bader_charge_e": -0.44, "work_function_eV": 4.66, "largest_move_of_a_slab_atom_Å": 0.49, "the_last_copy_is_bonded": "P to 1 Si", "the_last_copy's_wavenumbers_cm-1": "196 273 347", "structure_Å": "P 9.72 1.65 1.06; P 2.43 5.08 1.06; P 5.51 8.51 1.06; P 3.14 1.83 2.19; P 6.22 5.27 2.19; P 9.30 8.70 2.19; P 4.95 3.44 1.42; P 8.02 6.88 1.42; P 1.87 0.01 1.42; P 8.62 4.33 0.29; P 1.34 7.76 0.29; P 5.54 0.89 0.29; P 8.78 -0.09 2.16; P 1.50 3.34 2.16; P 4.58 6.78 2.16; P 2.29 8.79 2.00; P 6.49 1.92 2.00; P 9.57 5.35 2.00"}}], "denser_layers": "With 19 copies PET-MAD's relaxations left no such layer: a copy rose out of contact with the slab (30 starts); one of the slab's atoms left its site (2 starts). DFT didn't try that count. So the last row is where the search ended, and a real layer may saturate before or after it.", "unevenness": "In rev-vdW-DF2 these counts lie above patches of a thinner and a denser layer: 17 (0.58 eV a cell). Either the copies gather into islands, or the denser layer rebuilds the face, or the cell or the search missed a lower arrangement.", "lower_structures": ["In rev-vdW-DF2, with 17 in the cell, a start in which a copy rose out of contact with the slab ended 1.06 eV a cell lower, so that layer is at best metastable.", "In rev-vdW-DF2, with 18 in the cell, a start in which a copy rose out of contact with the slab ended 0.64 eV a cell lower, so that layer is at best metastable."], "whether_the_methods_agree_on_further_copies": {"margin_eV": 0.05, "on_each_member's_sign": {"agree": 3, "disagree": 0}, "on_each_pair's_order": {"agree": 3, "disagree": 0}}, "doubts": ["Some of these results are doubtful; see the notes after them."], "notes_on_the_results": {"doubts": ["With 8, 10, 12, 14, 16, 17 in the cell, atoms of the slab move by up to 1.4 Å, which the listed structures don't show. So those energies include a lifting of atoms or a rebuilding of the face, which wasn't searched for itself. They can lie several eV a cell above the lowest, so no further copy's energy is listed between such a row and the next."]}, "run_times": ["a search for a fragment's layers with the learned potential PET-MAD (82 atoms): 2,250 s on 16 vCPUs (AMD EPYC).", "anneals by molecular dynamics, and relaxations with a learned potential, and not DFT, 10 runs (61 to 78 atoms): 89 to 111 s each on one shared H100.", "relaxations with a learned potential, and not DFT, 10 runs (61 to 78 atoms): 1 to 2 s each on one shared H100.", "rev-vdW-DF2 relaxation of a slab in our DFT code, 41 runs (60 to 78 atoms): 28 to 204 s each on 16 vCPUs (AMD EPYC, Intel Xeon).", "rev-vdW-DF2 single point on a slab in our DFT code, with a search for lower electronic states, 12 runs (60 to 78 atoms): 17 to 355 s each on 16 vCPUs (AMD EPYC, Intel Xeon).", "r²SCAN+rVV10 single point on a slab in our DFT code, with a search for lower electronic states, 11 runs (60 to 78 atoms): 52 to 197 s each on 16 vCPUs (AMD EPYC, Intel Xeon).", "optB88-vdW single point on a slab in our DFT code, with a search for lower electronic states, 11 runs (60 to 78 atoms): 20 to 114 s each on 16 vCPUs (AMD EPYC, Intel Xeon).", "RPBE single point on a slab in our DFT code, with a search for lower electronic states, 11 runs (60 to 78 atoms): 15 to 50 s each on 16 vCPUs (AMD EPYC, Intel Xeon).", "rev-vdW-DF2 force constants of an adsorbate by finite differences in our DFT code, 10 runs (61 to 78 atoms): 45 to 141 s each on 16 vCPUs (AMD EPYC, Intel Xeon)."]}